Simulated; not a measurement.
{"property": "capture of carriers at a defect's level", "host": "α-quartz SiO₂", "formula": "SiO2", "space_group": "P3_221", "defect": "C on a site of Si next to Zr on a site of Si", "symbol": "C_Si–Zr_Si", "level": "(-1/-2)", "method": "Every value is calculated by DFT, and not measured, in our plane-wave PAW DFT code. Each is under its method's name: the screened hybrid HSE06; DD-r²SCAN, which is r²SCAN with a share of 1/ε∞ = 0.417 of unscreened exact exchange; the middle-range hybrid HISS; or plain r²SCAN, whose gap is too narrow. The cell has 144 sites, on r²SCAN's lattice, with one mean-value k-point and smooth cutoffs centred on 510 eV (HSE06 and HISS) and 540 eV (DD-r²SCAN and r²SCAN). Each charge's start came from a search of many sites, shapes and spins in r²SCAN and HSE06, on an earlier build. HSE06 relaxed those starts. To find two states that a downhill path joins, one charge's structure is then given the other charge and relaxed. Each method relaxed both states at those spins, and followed each along the line through the minima, with closed shells kept unpolarised. Lower electronic states were searched for at both minima's structures, and not at the other points. The points take a looser SCF tolerance than the default, which moved a test's energy by under 0.2 meV. Where the carrier leaves its orbital on the defect, the difference of the two curves is extended as a straight line. Levels have Kumagai and Oba's correction (Phys. Rev. B 89, 195205), and count from that method's own band edges. The ions beyond the cell are added, as a second vibration that a point charge displaces, to the relaxation energies, Huang–Rhys factors, light, barriers and cross-sections. Cross-sections follow Alkauskas, Yan and Van de Walle (Phys. Rev. B 90, 075202), on each method's anharmonic curves. All take HSE06's electron–phonon coupling with the bands within 26 meV of the edge, uncorrected for the cell's charge, and a point charge's Sommerfeld factor at HSE06's harmonic mean mass. That analysis is by our own code. There is no spin–orbit coupling, dispersion term, vibrational entropy or narrowing of the gap by vibrations.", "lab_check": {"result": "This kind missed most of the marks that were set before it was compared with measurements. Only its levels passed. The figures are HSE06's, mostly for Si, Ge and GaN, and no gate oxide or silicon nitride was checked.", "levels": "Passed in HSE06 and DD-r²SCAN, and missed in the other two. 55 of 57 were found, and missed by 0.13 eV on average (10% of the gap), and by up to 0.67. DD-r²SCAN's missed by 0.13, HISS's by 0.18 and r²SCAN's by 0.28. Differences within a host missed by 0.14 eV, which is 90% of their mean size, though those over 0.2 eV had the right sign in 93% of pairs. The only three in oxides (Ga₂O₃ and ZnO) were all about 0.4 eV too shallow (34 to 71% of their depth). HSE06's gaps of GaN and AlN are 8% too narrow, and the other hybrids' 5 to 16% too wide. Oxides' gaps may be further off.", "relaxation_energies": "Missed. 20 were too large by 0.17 eV on average (53% of the measured mean), as an offset and not a factor, and the other hybrids' were larger still. In GaN about 0.07 eV of that comes from how the measured ones are defined. Changes within a host were good to 28%, and those over 0.1 eV had the right sign in 96% of pairs. Ten phonon energies were 37% too low, largely as they leave out the ions beyond the cell.", "light": "Missed. All 16 energies were too low, by 0.45 eV on average (17%; DD-r²SCAN's missed by 12% and HISS's by 11%) and by up to 1.3 in ZnO, though changes over 0.2 eV within a host all had the right sign. Ten widths in GaN were within 11% on average, but their order was unreliable.", "cross_sections": "Missed badly. 30 of 44 got a value. The 16 that release under three times their relaxation energy were off by a median factor of 10, and by up to 10⁵. The other 14 were off by a median factor of about 6,000, and by up to 10¹⁰ or more, nearly all too low, as were all 7 at attractive centres.", "barriers": "Missed. The cross-sections' own had a value for only 11, which missed by 0.02 eV on average, or as much as their size. Of the 16 classical barriers on the curves, 8 were under 0.1 eV, and the rest were 0.12 to 2.3 eV. So a high barrier or a small cross-section here doesn't show that the real capture is slow."}, "known_error": "A random sample, of 69 levels of 25 defects, was repeated in HSE06 in a cell about twice as large, at one k-point. In gaps over 2 eV the levels moved by 0.3% of the gap on average, the relaxation energies by 1.5% of their mean and the barriers by 5% of theirs. In narrower gaps those were 1.3%, 7% and 27%, the last mostly in a few cases. Cross-sections typically moved under twofold, but at worst by over 10⁵ (in Ge). By the later, fuller set of those repeats, about one in nine distances between the minima, and one in seven Huang–Rhys factors, moved by 10% or more. Searching 26 crossings in all coordinates changed their barriers by about 20% of their mean, and lowered 5 by over 0.1 eV. In a small cell, VASP's HSE06 repeated 172 sums of the two relaxation energies to 0.3% of their mean in the wider gaps, and to 0.5% in the narrower. In one more it ended in another electronic state, and was 55% higher. A barrier that rests on an extended curve is rough. Searching 61 defects again, with three times the random moves, found a lower state at 7 of their 183 stable charges (4%).", "definitions": "Q is the mass-weighted distance along the straight line from the higher charge's minimum (x = 0) to the lower's (x = 1). A charge's relaxation energy is its energy at the other's structure above its own minimum. Its phonon energy is from the cell's curvature along Q about that minimum, and its Huang–Rhys factor counts the phonons in its relaxation. A barrier on the curves is the least classical energy at which the two states meet, with the carrier at its band's edge. Tunnelling or a crossing off the line can make a real activation energy far lower, and a repulsive centre's field adds to it. Marcus's is (released − λ)²/4λ, for the mean relaxation energy λ, where the two are within twofold. A capture is inverted if it releases more than the final charge's relaxation energy. Light's energies are vertical ones, between the level and that band's edge. They're given where they lie in the gap and both charges keep the carrier on the defect, and don't show that it glows. A width is at half height, for a Gaussian. It takes one vibration along the line for all those in the cell, and so is narrower than they would give wherever soft and stiff ones both take part. A cross-section is for direct capture by many phonons alone, into one final structure, and is the coefficient over √(3kT/m), with the density-of-states mass. It leaves out capture through excited or hydrogen-like states, other vibrations, Auger capture and light, so a real one can be far larger. The carrier is taken to be in its band, though many oxides trap holes by themselves. A host's atom between the sites, with an empty site beside it, has sometimes just swung aside by about 1 Å, with its bonds whole. A small v is a vacancy.", "notes_with_values_in_HSE06_unless_they_name_another_method": ["Some of these results are doubtful; see the notes after them."], "band_gap_eV": {"HSE06": 7.82, "DD-r²SCAN": 10.58, "HISS": 8.97, "r²SCAN": 6.61}, "level_above_valence_band_eV": {"HSE06": 7.0, "DD-r²SCAN": 8.99, "HISS": 7.86, "r²SCAN": 6.15}, "distance_between_the_minima_u½Å": {"HSE06": 5.95, "DD-r²SCAN": 9.62, "HISS": 9.67, "r²SCAN": 6.07}, "longest_move_of_an_atom_Å": {"HSE06": 0.77, "DD-r²SCAN": 1.09, "HISS": 1.13, "r²SCAN": 0.81}, "part_of_each_relaxation_energy_from_ions_beyond_the_cell_eV": 0.33, "states": [{"charge": -1, "net_spin_μB": 1, "structure_in_HSE06": "One Zr lies 0.73 Å from a 4-fold site of Si, with 5 O at 1.94 to 2.14 Å. One C lies between the sites, with 3 O at 1.30 to 1.38 Å. A 4-fold site of Si is empty, 2.38 Å from the Zr and 1.32 Å from the C. Those two atoms are 3.04 Å apart.", "relaxation_energy_eV": {"HSE06": 2.72, "DD-r²SCAN": 3.36, "HISS": 3.34, "r²SCAN": 2.66}, "phonon_energy_meV": {"HSE06": 27, "DD-r²SCAN": 24, "HISS": 25, "r²SCAN": 27}, "Huang_Rhys_factor": {"HSE06": 91.0, "DD-r²SCAN": 130.0, "HISS": 120.0, "r²SCAN": 89.0}}, {"charge": -2, "net_spin_μB": 0, "structure_in_HSE06": "One Zr lies 0.84 Å from a 4-fold site of Si, with 5 O at 1.97 to 2.11 Å. One C lies between the sites, with 3 O at 1.38 to 1.44 Å and 1 Si at 1.89 Å. A 4-fold site of Si is empty, 2.26 Å from the Zr and 1.30 Å from the C. Those two atoms are 3.02 Å apart.", "relaxation_energy_eV": {"HSE06": 2.26, "DD-r²SCAN": 2.44, "HISS": 2.45, "r²SCAN": 2.0}, "phonon_energy_meV": {"HSE06": 42, "DD-r²SCAN": 31, "HISS": 32, "r²SCAN": 40}, "Huang_Rhys_factor": {"HSE06": 49.0, "DD-r²SCAN": 70.0, "HISS": 68.0, "r²SCAN": 44.0}}], "electron_capture": {"reaction": "C_Si–Zr_Si(-1) + e⁻ → C_Si–Zr_Si(-2)", "centre": "repulsive", "energy_released_eV": {"HSE06": 0.83, "DD-r²SCAN": 1.59, "HISS": 1.11, "r²SCAN": 0.46}, "Marcus's_barrier_eV": {"HSE06": 0.28, "DD-r²SCAN": 0.15, "HISS": 0.27, "r²SCAN": 0.38}, "absorbed_light_that_frees_the_carrier_eV": {"HSE06": 3.55, "DD-r²SCAN": 4.95, "HISS": 4.45, "r²SCAN": 3.12}, "doubts_on_the_cross_section": "A point charge overstates the repulsion of so heavy or weakly screened a carrier.", "direct_multiphonon_cross_section_at_300_K_cm²": {"HSE06": "under 1e-24", "r²SCAN": "under 1e-24"}, "in_HSE06": {"coupling_eV_per_u½Å": 0.053, "coupling_taken_at": "C_Si–Zr_Si(-2)", "Sommerfeld_factor_at_300_K": 3.5e-05}}, "hole_capture": {"reaction": "C_Si–Zr_Si(-2) + h⁺ → C_Si–Zr_Si(-1)", "centre": "attractive", "energy_released_eV": {"HSE06": 7.0, "DD-r²SCAN": 8.99, "HISS": 7.86, "r²SCAN": 6.15}, "barrier_rests_on_an_extended_curve_in": "HSE06, DD-r²SCAN and HISS", "barrier_on_the_curves_eV": {"HSE06": "over 2.5", "DD-r²SCAN": "over 2.5", "HISS": "over 2.5", "r²SCAN": "not found, as too few points count"}, "Marcus's_barrier_eV": {"HSE06": 2.03, "DD-r²SCAN": "over 2.5", "HISS": 2.14, "r²SCAN": 1.57}, "emitted_light_eV": {"HSE06": 4.27, "DD-r²SCAN": 5.63, "HISS": 4.52, "r²SCAN": 3.49}, "its_width_at_0_K_eV": {"HSE06": 0.7, "DD-r²SCAN": 0.67, "HISS": 0.67, "r²SCAN": 0.67}, "doubts_on_the_cross_section": "An attractive centre often captures much faster through its hydrogen-like states.", "direct_multiphonon_cross_section_at_300_K_cm²": {"HSE06": "under 1e-24"}, "in_HSE06": {"coupling_eV_per_u½Å": 0.025, "coupling_taken_at": "C_Si–Zr_Si(-1)", "Sommerfeld_factor_at_300_K": 130.0}}, "agreement_between_methods": {"the_level_lies": {"in the gap's upper half": "HSE06, DD-r²SCAN, HISS and r²SCAN"}, "the_lower_barrier_on_the_curves_is": {"the electron's": "HSE06, DD-r²SCAN and HISS"}, "the_electron's_capture_is": {"not inverted": "HSE06, DD-r²SCAN, HISS and r²SCAN"}, "the_hole's_capture_is": {"inverted": "HSE06, DD-r²SCAN, HISS and r²SCAN"}, "range_of_λ_among_the_hybrids_as_percent_of_its_mean": 15}, "atoms_in_HSE06": {"orbital_that_takes_the_carrier": "By Löwdin's projections at x = 0.43 and one k-point, which can make like atoms differ, it has 54% on C1 (mostly p), 11% on O3 (mostly p), 9% on Zr1 (mostly d), 7% on O1 (mostly p) and 6% on O2 (mostly p), and 1% on the half of the atoms that is furthest from the defect.", "bonds_and_near_distances_that_change_most_Å_from_-1_to_-2": ["Si1–C1 2.568 → 1.890", "Si1–O10 1.613 → 1.707", "O1–C1 1.305 → 1.377", "O3–C1 1.378 → 1.443", "Si1–O8 1.606 → 1.664", "O2–C1 1.373 → 1.427"], "columns": "atom | place at x = 0, in Å from the defect's middle | move to x = 1, in Å | moments at x = 0 and 1, in μB | Bader charges likewise", "nearest_atoms": ["Zr1 | -1.58 0.30 0.73 | 0.09 -0.02 -0.06 | 0.04 0.00 | 2.77 2.77", "C1 | 1.14 -0.69 -0.21 | 0.22 0.27 0.15 | 0.53 0.00 | 1.76 0.94", "O1 | 0.12 -0.75 0.60 | 0.04 -0.04 -0.10 | 0.12 0.00 | -1.30 -1.27", "O2 | 0.84 -0.74 -1.55 | 0.35 0.20 0.07 | 0.10 0.00 | -1.43 -1.44", "O3 | 2.05 0.29 0.08 | -0.37 0.64 0.20 | 0.11 0.00 | -1.42 -1.32", "O4 | -0.67 1.60 -0.70 | -0.09 0.04 -0.07 | 0.00 0.00 | -1.56 -1.55", "O5 | -3.15 0.59 -0.37 | 0.03 -0.10 -0.04 | 0.00 0.00 | -1.53 -1.54", "O6 | -1.74 1.39 2.34 | 0.05 0.00 -0.05 | 0.00 0.00 | -1.51 -1.53", "O7 | -2.54 -1.20 1.77 | 0.05 -0.01 -0.02 | 0.00 0.00 | -1.55 -1.57", "Si1 | 3.03 0.04 1.36 | -0.29 -0.07 -0.20 | 0.02 0.00 | 3.34 3.29", "O8 | 2.64 -1.29 2.16 | -0.03 0.01 0.09 | 0.01 0.00 | -1.68 -1.68", "O9 | 4.53 -0.11 0.79 | -0.28 -0.12 -0.26 | 0.00 0.00 | -1.68 -1.68", "O10 | 2.95 1.30 2.36 | 0.10 -0.16 0.00 | 0.00 0.00 | -1.67 -1.67"]}, "curves_in_HSE06": {"columns": "x | Q in u½Å | the cell's energy in eV above its own minimum, of C_Si–Zr_Si(-1) | of C_Si–Zr_Si(-2). Brackets mark a point that the curve leaves out, as one charge's electrons are changing their state there or before it, and a dash one that wasn't obtained.", "points": ["-0.82 | -4.86 | 2.592 | 4.814", "-0.61 | -3.61 | 1.404 | 3.646", "-0.41 | -2.44 | 0.617 | 2.835", "-0.22 | -1.33 | 0.173 | 2.312", "0.00 | 0.00 | 0.000 | 1.930", "0.14 | 0.85 | 0.060 | 1.742", "0.29 | 1.70 | 0.220 | 1.517", "0.43 | 2.55 | 0.459 | 1.211", "0.57 | 3.40 | 0.767 | 0.833", "0.71 | 4.25 | 1.163 | 0.442", "0.86 | 5.10 | 1.686 | 0.129", "1.00 | 5.95 | 2.391 | 0.000", "1.15 | 6.87 | 3.423 | 0.199", "1.26 | 7.51 | 4.357 | 0.628", "1.38 | 8.20 | 5.581 | 1.430", "1.49 | 8.88 | (7.026) | 2.633"]}, "host_crystal": {"primitive_cell_Å": ["4.9192 0.0000 0.0000", "-2.4596 4.2602 0.0000", "0.0000 0.0000 5.4160"], "supercell_matrix": [[-2, 1, 0], [-2, -3, 0], [2, 1, 2]], "nearest_image_Å": 13, "means_over_directions_in_r²SCAN": {"optical_permittivity": 2.4, "static_permittivity": 4.5, "mean_longitudinal_optical_phonon_meV": 124}, "masses_of_one_band_and_valley_in_HSE06": {"electron": {"density_of_states": 0.49, "harmonic_mean": 0.49}, "hole": {"density_of_states": 4.2, "harmonic_mean": 3.0}}}, "notes_on_the_results": {"notes_with_values_in_HSE06_unless_they_name_another_method": ["In C_Si–Zr_Si(-1), C has left its site.", "The search for starts, in HSE06 or r²SCAN, met a state well under its own lowest C_Si–Zr_Si(-1), at this charge or another, in which the host had rearranged further or another defect had formed. That state wasn't taken as a start.", "This C_Si–Zr_Si(-2) lies 0.24 eV above the lowest that was found at that charge, and so is metastable. The level between the two charges' lowest states is at 6.75 eV from the valence band's edge.", "In C_Si–Zr_Si(-2), C has left its site.", "The search for starts, in HSE06 or r²SCAN, met a state well under its own lowest C_Si–Zr_Si(-2), at this charge or another, in which the host had rearranged further or another defect had formed. That state wasn't taken as a start.", "At the other charge's structure C_Si–Zr_Si(-2) has a lower electronic state than the one whose values are given: by 0.07 eV in r²SCAN (net spin 0 μB).", "In HSE06, DD-r²SCAN, HISS and r²SCAN an atom moves by over 0.6 Å, so one straight vibration describes the change only roughly.", "In DD-r²SCAN and HISS an atom ended over 0.25 Å from its start, so the values are for another structure than HSE06's.", "A level that involves a strongly relaxed state can depend on the cell. "]}, "run_times": ["HSE06 relaxation and search for lower electronic states in our DFT code, 4 runs (144 atoms): 19 to 43 s each on one H100.", "HSE06 in our DFT code: both charges' relaxations, the points of both curves, and the searches for lower electronic states (144 atoms): 157 s on one H100.", "HSE06 relaxation of the perfect supercell, and band edges in the primitive cell, in our DFT code (144 atoms): 15 s on one H200.", "HSE06 electron–phonon couplings with the band edges in our DFT code (144 atoms): 124 s on one H100.", "DD-r²SCAN in our DFT code: both charges' relaxations, the points of both curves, and the searches for lower electronic states (144 atoms): 258 s on one H100.", "DD-r²SCAN relaxation of the perfect supercell, and band edges in the primitive cell, in our DFT code (144 atoms): 14 s on one H200.", "HISS in our DFT code: both charges' relaxations, the points of both curves, and the searches for lower electronic states (144 atoms): 322 s on one H100.", "HISS relaxation of the perfect supercell, and band edges in the primitive cell, in our DFT code (144 atoms): 24 s on one H200.", "r²SCAN in our DFT code: both charges' relaxations, the points of both curves, and the searches for lower electronic states (144 atoms): 625 s on 32 vCPUs (AMD EPYC 9755).", "r²SCAN relaxation of the perfect supercell, and band edges in the primitive cell, in our DFT code (144 atoms): 10 s on 32 vCPUs (AMD EPYC)."]}